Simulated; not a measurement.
{"formula": "CsI", "space_group": "Fm-3m", "property": "spin–orbit splittings at the band edges", "method": {"name": "r²SCAN with spin–orbit coupling", "program": "dft", "known_error": "In our tests on 11 semiconductors with no atom heavier than tellurium, r²SCAN's split-off energies were typically 5% under the measured ones (in Carrier and Wei, arXiv:cond-mat/0403409), while its gaps are usually too narrow, and its spin splittings have had only one test against measurement (Sakano et al., arXiv:1205.3005)."}, "notes": ["The bands, and so the gap, were made self-consistent with spin–orbit coupling, with no atom moved.", "The crystal has an inversion, which with time reversal keeps every level twofold, so no band's spins are split.", "The remaining notes are on the crystal's structure and ground state.", "A real form can lie above another if it is made at high pressure or temperature. DFT can also misrank two forms, as r²SCAN puts rutile above anatase, and hcp Co above bcc.", "The gap of a halide in r²SCAN+rVV10 is typically 25 to 35% too narrow, by our tests.", "With spin–orbit coupling a gap in r²SCAN+rVV10 is usually too narrow, so it needn't be nearer the real one than the gap without."], "structure": {"cell": {"a": 7.674}, "sites": [["Cs", "4a", 0, 0, 0], ["I", "4b", 0.5, 0.5, 0.5]], "relaxed_in": "r²SCAN+rVV10", "starting_structure": "a calculated one from the Materials Project"}, "values": {"r²SCAN_gap_without_the_coupling_eV": 4.57, "r²SCAN_gap_with_the_coupling_eV": 4.26, "valence_top_at": "Γ", "conduction_bottom_at": "Γ", "valence_split_off_energy_eV": 0.99, "valence_spin_splitting_meV": 0, "valence_spin_splitting_coefficient_α_eV_Å": 0, "conduction_spin_splitting_meV": 0, "conduction_spin_splitting_coefficient_α_eV_Å": 0}, "measured": ["Measured on CsI (Pm-3m): band gap 6.4 eV.", "Measured on CsI (Pm-3m): band gap 6.14 eV (at 9 K, by three-photon spectroscopy, on a single crystal)."], "ground_state": {"method": "r²SCAN+rVV10", "program": "dft", "energy_above_hull_meV_per_atom": 41, "magnetic_order": "none"}, "notes_on_the_results": {"notes": ["Without the coupling, the valence edge at Γ is a threefold level. With it, the edge there is fourfold, counting spins, and a twofold level lies 992 meV lower, which is the split-off energy.", "Without the coupling, the conduction edge isn't a threefold level that lies clear of the other bands, so it gets no split-off energy.", "The remaining notes are on the crystal's structure and ground state.", "The crystal lies 41 meV per atom above another structure of this formula, a measured one (COD 9008790) in space group Pm-3m."]}, "run_times": {"this_property": ["r²SCAN single point, 2 runs (2 atoms): 4 s (5×5×5 k-mesh) and 4 s (7×7×7 k-mesh) on 4 vCPUs (AMD EPYC).", "r²SCAN single point with band energies, 2 runs (2 atoms, 5×5×5 k-mesh): 5 s (bands at 2 k-points) and 6 s (bands at 29 k-points) on 4 vCPUs.", "r²SCAN+SOC single point with band energies (2 atoms, 5×5×5 k-mesh, with a search for the band edges over many further k-points): 6 s on 4 vCPUs (AMD EPYC).", "Together these used 1.7 vCPU-minutes."]}}